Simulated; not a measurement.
{"formula": "LiCuCl4", "space_group": "P2_1/c", "property": "relaxed structure and formation energy", "method": {"name": "r²SCAN+rVV10", "program": "dft", "known_error": "On layered crystals in our tests, it missed measured formation enthalpies by 0.08 eV per atom and volumes by 1.9% on average. Its competing phases and elements may have used any of our builds. Put on one zero, their energies agreed within 0.13 meV per atom in nine of ten, but about one magnetic run in fifty ended in another state."}, "notes": ["A learned potential took the relaxation's first steps, and DFT finished it. No distortion of lower symmetry was looked for, except any that an order of spins or orbitals brings, so the crystal may be unstable against one.", "The hull is built from a list of measured and predicted phases of these elements, in the same method. Most of those were relaxed by a learned potential and then loosely by DFT, which in a few left the potential's cell as it was.", "In our tests the cohesive energies of 22 transition metals missed by 0.4 eV per atom on average, and a compound carries its elements' errors in proportion.", "A label such as Cl1 counts that element's sites, in the structure's order.", "The formation energy is relative to bcc Li, fcc Cu and Cl₂ molecules.", "Our list of phases has no other structure of this formula, so none was compared."], "caution": "Some of these results are doubtful; see the notes after them.", "values": {"formation_energy_eV_per_atom": -1.102, "energy_above_hull_meV_per_atom": 43, "cohesive_energy_eV_per_atom": 2.94, "band_gap_eV": 0.73, "gap_is_direct": false, "least_direct_gap_eV": 0.74, "density_g_per_cm3": 2.89, "volume_Å3_per_atom": 20.3, "magnetic_order": "none", "dimensions_of_bonding": 2, "is_polar": false, "nearest_neighbours_Å": {"Cu–Cl": 2.18, "Li–Cl": 2.52}, "neighbours": {"Li": "6 Cl (2 at 2.52 and 4 at 2.54 Å) [LiCl₆ octahedron, angles 75 to 105°]", "Cu": "6 Cl (2 at 2.18, 2 at 2.19 and 2 at 2.95 Å) [CuCl₄ square]", "Cl1": "2 Cu at 2.19 and 2.95 Å and 1 Li at 2.52 Å", "Cl2": "1 Cu at 2.18 Å and 2 Li at 2.54 Å"}, "shortest_distances_of_other_pairs_Å": {"Li–Cu": 3.53, "Li–Li": 3.69, "Cu–Cu": 3.69}, "lowest_mixture_of_other_formulas": [{"formula": "CuCl2", "space_group": "C2/m", "share_of_atoms": 0.5, "formation_energy_eV_per_atom": -0.804, "structure_is_from": "the Materials Project"}, {"formula": "LiCl", "space_group": "Fm-3m", "share_of_atoms": 0.333, "formation_energy_eV_per_atom": -2.126, "structure_is_from": "the Materials Project"}, {"formula": "Cl2", "space_group": "Cmce", "share_of_atoms": 0.167, "formation_energy_eV_per_atom": -0.207, "structure_is_from": "the Materials Project"}], "energy_above_that_mixture_meV_per_atom": 43}, "structure": {"cell": {"a": 6.018, "b": 3.692, "c": 12.315, "beta": 117.05}, "sites": [["Li", "2a", 0, 0, 0], ["Cu", "2d", 0.5, 0, 0.5], ["Cl", "4e", 0.2114, 0.1442, 0.8693], ["Cl", "4e", 0.3083, 0.4991, 0.1131]], "relaxed_in": "r²SCAN+rVV10", "before_relaxation": {"source": "a calculated one from the Alexandria database", "space_group": "P2_1/c", "cell": {"a": 6.106, "b": 3.837, "c": 13.424, "beta": 116.85}, "sites": [["Li", "2a", 0, 0, 0], ["Cu", "2d", 0.5, 0, 0.5], ["Cl", "4e", 0.2103, 0.1632, 0.8796], ["Cl", "4e", 0.3076, 0.5086, 0.1038]]}}, "notes_on_the_results": {"notes": ["Through its 6 Cl, Li shares edges with 2 Li and 4 Cu. Through its 6 Cl, Cu shares edges with 4 Li and 2 Cu.", "The strongest bonds, judged by their lengths, form layers, and the shortest contact between those is Cl–Cl at 3.42 Å.", "No lower state came from starting with parallel or opposed spins.", "The band gap is indirect, from a point near k = (0.26, 0.11, −0.54) to the zone-boundary point k = (0.5, 0, 0). The least direct gap lies at a point near k = (0.5, 0.08, 0). Here k is in the reciprocal axes of the conventional cell.", "At its size, the gap in r²SCAN+rVV10 is typically 20 to 40% too narrow, by our tests, and can be under half the real one."]}, "run_times": {"relaxation_and_ground_state": ["The learned potential PET-MAD, first guess at the structure, which DFT may not use (12 atoms): 18 s on 4 vCPUs (AMD EPYC).", "r²SCAN+rVV10 single point, 2 runs (12 atoms): 15 s (80 k-points, light settings) and 17 s (32 k-points, spin-polarised) on 4 vCPUs (Intel Xeon).", "r²SCAN+rVV10 single point, 2 runs: 9 s (12 atoms, 192 k-points) and 9 s (24 atoms, 40 k-points, spin-polarised, light settings) on 16 vCPUs.", "r²SCAN+rVV10 relaxation, 2 runs (12 atoms): 8 s (160 k-points, 2 steps) and 15 s (72 k-points, 7 steps) on 16 vCPUs (Intel Xeon).", "r²SCAN+rVV10 single point with band energies, 2 runs (12 atoms, 100 k-points): 10 s (bands at 170 k-points) and 11 s (bands at 55 k-points) on 16 vCPUs (Intel Xeon).", "Together these used 20 vCPU-minutes."]}}